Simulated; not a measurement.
{"formula": "K3Ce2PuSe6", "space_group": "C2/m", "property": "electric field gradients and quadrupole couplings", "method": {"name": "r²SCAN+rVV10", "program": "dft", "known_error": "In our tests on 74 crystals, none a known magnet or with a U, 83 quadrupole couplings lay typically 10% from the measured ones, but small ones can be far off, and in four salts with nearly degenerate d orbitals Fe's Mössbauer splittings were mostly 1.6 to 3 times too large."}, "notes": ["The gradients are for atoms at rest. Vzz is the tensor's principal value of largest size. A coupling is the size of eQVzz/h, for the isotope's tabulated quadrupole moment Q (Stone, IAEA, INDC(NDS)-0833, 2021). A site's number counts its element's sites in the structure's order.", "Spin–orbit coupling is left out, which can move the gradients at and beside Ce and Pu. In our tests it moved some heavy elements' by next to nothing, and Bi's in Bi₂Se₃ by over half.", "The gradients are those of the magnetic state, whose order, uneven filling of the orbitals or slight distortion can give a site a gradient or an asymmetry that the structure's symmetry forbids. Where it makes a site's atoms differ, the largest is given. An NQR line leaves out the hyperfine field of that order, which would split it.", "The remaining notes are on the crystal's structure and ground state.", "r²SCAN leaves the 4f electron of trivalent Ce at the Fermi level, which can make an insulator a metal. A partly filled 4f shell has several states in r²SCAN, and a calculation can end in one that is up to 0.1 eV per atom above the lowest.", "A partly filled 5f shell has several states in r²SCAN, and a calculation can end in one that is up to 0.1 eV per atom above the lowest, with another gap and another ranking of the magnetic orders.", "r²SCAN puts the filled 5f levels of plutonium too high and the empty ones too low, so the real gap may be much wider than r²SCAN's.", "r²SCAN+rVV10 can choose the wrong magnetic order, or give one to a crystal that really has none."], "caution": "The crystal's structure or ground state is in some doubt; see the notes after the results.", "structure": {"cell": {"a": 7.535, "b": 13.013, "c": 7.934, "beta": 108.44}, "sites": [["K", "2a", 0, 0, 0], ["K", "4g", 0, 0.3323, 0], ["Ce", "4h", 0, 0.1665, 0.5], ["Pu", "2d", 0, 0.5, 0.5], ["Se", "4i", 0.2414, 0, 0.7129], ["Se", "8j", 0.2356, 0.3355, 0.7125]], "relaxed_in": "r²SCAN+rVV10", "starting_structure": "a calculated one from the Alexandria database"}, "values": {"sites": {"K1": {"Vzz_1e21_V_per_m2": -1.09, "asymmetry": 0.13, "Vzz_axis": "at 45° to its shortest bond (to Se)", "isotope": "39K", "quadrupole_coupling_size_MHz": 1.58, "highest_NQR_line_MHz": 0.794}, "K2": {"Vzz_1e21_V_per_m2": -1.06, "asymmetry": 0.06, "Vzz_axis": "at 47° to its shortest bond (to Se)", "isotope": "39K", "quadrupole_coupling_size_MHz": 1.55, "highest_NQR_line_MHz": 0.776}, "Ce": {"Vzz_1e21_V_per_m2": null}, "Pu": {"Vzz_1e21_V_per_m2": null}, "Se1": {"Vzz_1e21_V_per_m2": 1.7, "asymmetry": 0.39}, "Se2": {"Vzz_1e21_V_per_m2": 1.23, "asymmetry": 0.51}}}, "ground_state": {"method": "r²SCAN+rVV10", "program": "dft", "energy_above_hull_meV_per_atom": 0, "magnetic_order": "ferromagnetic", "kind_of_order_is_decided_in_this_method": false}, "notes_on_the_results": {"notes": ["In 10²¹ V/m², Vzz comes out as +3.44 (asymmetry 0.07) at Ce and +10.5 (asymmetry 0.08) at Pu. That isn't given as a value, since the f shell may be partly filled, and this calculation can't be relied on for which of its orbitals are filled.", "The remaining notes are on the crystal's structure and ground state.", "The ground state's moments on plutonium are the spins alone, without the orbital moments that spin–orbit coupling brings. The real moments on plutonium, and their order, may be quite different, or they may vanish.", "The magnetic order is undecided, since the lowest states are too close to rank with confidence."]}, "run_times": {"this_property": ["r²SCAN+rVV10 single point with electric field gradients (12 atoms, 128 k-points, spin-polarised): 6.5 min on 16 vCPUs (AMD EPYC)."]}}